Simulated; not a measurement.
{"material": "HfO2 with Y on 12.5% of the cation sites and compensating vacancies on 3.12% of the O sites, as a (111) film at 0% biaxial strain", "wanted": "its permittivity, stiffness and piezoelectric constants", "series": ["HfO2 with 2n Y on cation sites and n anion vacancies, in a cell of 32 formula units, as a (111) film at 0% strain: the number n changes", "Fluorite oxides with 4 Y on cation sites and 2 anion vacancies, in a cell of 32 formula units, as a (111) film at 0% strain: the host changes", "HfO2 with 4 X on cation sites and 2 anion vacancies, in a cell of 32 formula units, as a (111) film at 0% strain: the element X changes", "HfO2 with 4 Y on cation sites and 2 anion vacancies, in a cell of 32 formula units, as a (111) film: the strain changes"], "method": "Plane-wave PAW DFT in our DFT code, at 0 K, in a neutral periodic cell of 32 formula units, Hf28Y4O62, with a smooth cutoff centred at 570 eV (510 in HSE06). Structures were searched with the learned potential PET-MAD, and relaxed on the forces of r²SCAN+rVV10. The cations are in one fixed quasi-random arrangement. Vacancies and guest anions are on the lowest sites that a search of each stress-free phase found. The search for the tetragonal phase leans against forms in which Hf and Zr lose their eighth bond, so such a form can lie lower. The film is a bulk cell with no surfaces, whose plane is held at this strain from the same composition's stress-free polar phase (positive is tensile). It can stretch and shear out of that plane. The other phases are clamped to that plane, each in the lowest of the orientations that fit it best. One that wasn't found may last in an orientation that fits less well. Values in r²SCAN, PBEsol and LDA are each relaxed again in that functional, on its own lattice. Gaps are between the last filled and the first empty level on four k-points that include Γ, after a search for lower electronic states, and HSE06's are on the r²SCAN+rVV10 structures. Optical permittivities and Born charges are by perturbation theory, on k-points that our DFT code refines. The ions' harmonic response, the stiffness and the Berry phases are by finite differences on the k-point (¼, ¼, ¼).", "definitions": "Permittivities are relative and at fixed strain, stiffnesses are at fixed field, and piezoelectric constants are the proper ones. All are those of one domain, with no part from moving walls, hopping defects or a change of phase. Axes 1, 2 and 3 are x, y and z, which lie along or near each cell's a, b and c. In the polar phase a is the long axis, and c points along the polarisation as counted from the fluorite structure. The tetragonal phase has a cell like the fluorite's, and its fourfold axis is that of its largest shift, which is usually a. d33f is along the normal of the film, with the plane across it clamped. A mean is a third of the trace. Stiffnesses are the slopes of the stress in the strained state, and C13 is that of σ3. The effective polar frequency is that at which one vibration with all the Born charges' strength would give the ions' part of the permittivity. The shifts are means along axis 3, for a field or a strain along it, and linearity is tested only there. Coordinations are Hoppe's effective ones.", "known_errors": ["Mean errors of r²SCAN+rVV10 against measurements at room temperature, with marks that were set beforehand: monoclinic and polar fluorites' static permittivity, 17% on 4 values (mark 25%); bulk yttria-stabilised zirconia's static permittivity, 21% on 4 values (mark 20%) and 44% on 1 change with doping, which misses; doped tetragonal and cubic films' static permittivity, 41% on 6 values (mark 25%), which misses; yttria-stabilised zirconia's optical permittivity, 9% on 1 value (mark 10%).", "For HfO2 and its alloys alone, the sizes were off by these amounts: static permittivity −31 to +145% (8 values).", "For ZrO2 and its alloys alone, the sizes were off by these amounts: static permittivity −11 to +27% (6 values); optical permittivity +9% (1 value).", "Laboratories differ by up to about half on these permittivities. Stiffnesses, piezoelectric constants, strained films and uncompensated vacancies weren't checked against measurements.", "Against denser k-meshes, in one or two doped cells, the semilocal permittivities, stiffnesses and e33 moved by 0.2% at most, and the shears' e by under 2%, but the one k-point splits tetragonal HfO2's two equal principal values by up to 6%.", "In 16 polar cells VASP, along our DFT code's patterns of shifts, differed on average by 2.9% in the ions' part of ε33, 3.7% in e33 and 0.6% in C33.", "In 3 doped hafnias, the standard deviation between two or three quasi-random arrangements was 0 to 2% in the monoclinic phase's mean static permittivity, 1 to 5% in the polar one's, 18 to 39% in the tetragonal one's and 7 to 43% in e33.", "In 5 doped zirconias, the standard deviation between two or three quasi-random arrangements was 0 to 1% in the monoclinic phase's mean static permittivity, 1 to 10% in the polar one's, 2 to 7% in the tetragonal one's and 3 to 32% in e33."], "doubts": ["Some of these results are doubtful; see the notes after them."], "phases": {"polar orthorhombic (Pca2₁)": {"mean_static_permittivity": {"r²SCAN+rVV10": 22.1, "r²SCAN": 22.3, "PBEsol": 23.7, "LDA": 22.8}, "static_permittivity_normal_to_the_film": {"r²SCAN+rVV10": 21.5, "r²SCAN": 21.8, "PBEsol": 23.0, "LDA": 22.5}, "static_permittivity_11_22_33": {"r²SCAN+rVV10": [19.1, 22.3, 24.9], "r²SCAN": [19.4, 23.0, 24.6], "PBEsol": [20.4, 24.1, 26.8], "LDA": [19.7, 23.2, 25.4]}, "mean_optical_permittivity": {"r²SCAN+rVV10": 4.58, "r²SCAN": 4.56, "PBEsol": 4.97, "LDA": 4.99}, "e33_C_per_m2": {"r²SCAN+rVV10": -0.64, "r²SCAN": -0.61, "PBEsol": -0.53, "LDA": -0.7}, "e31_C_per_m2": {"r²SCAN+rVV10": -0.07, "r²SCAN": -0.56, "PBEsol": 0.1, "LDA": 0.28}, "e32_C_per_m2": {"r²SCAN+rVV10": -0.99, "r²SCAN": -0.98, "PBEsol": -0.91, "LDA": -0.91}, "e15_C_per_m2": {"r²SCAN+rVV10": 0.25, "r²SCAN": 0.1, "PBEsol": 0.28, "LDA": 0.34}, "e24_C_per_m2": {"r²SCAN+rVV10": 0.67, "r²SCAN": 0.64, "PBEsol": 0.71, "LDA": 0.81}, "d33f_pm_per_V": {"r²SCAN+rVV10": -0.38, "r²SCAN": -0.63, "PBEsol": -0.22, "LDA": 0.8}, "C11_C22_C33_GPa": {"r²SCAN+rVV10": [346, 389, 392], "r²SCAN": [339, 384, 389], "PBEsol": [327, 372, 375], "LDA": [360, 396, 399]}, "C23_C13_C12_GPa": {"r²SCAN+rVV10": [133, 115, 148], "r²SCAN": [130, 109, 139], "PBEsol": [129, 111, 141], "LDA": [141, 130, 158]}, "C44_C55_C66_GPa": {"r²SCAN+rVV10": [79, 60, 106], "r²SCAN": [78, 62, 103], "PBEsol": [73, 54, 99], "LDA": [75, 66, 104]}, "gap_eV": {"r²SCAN+rVV10": 4.27, "r²SCAN": 4.33, "PBEsol": 3.84, "LDA": 3.83, "HSE06": 5.42}, "lattice_constants_A": {"r²SCAN+rVV10": [5.236, 5.066, 5.115], "r²SCAN": [5.252, 5.078, 5.127], "PBEsol": [5.231, 5.064, 5.111], "LDA": [5.181, 5.023, 5.069]}, "what_explains_them_in_r²SCAN+rVV10": {"angles_deg": [89.8, 90.0, 90.0], "volume_per_cation_site_A3": 33.92, "density_g_per_cm3": 9.708, "by_element": {"Y": {"coordination": 6.8, "bond_A": 2.286, "bader_charge_e": 2.25, "mean_born_charge_e": 3.94, "shift_against_O_pm_per_MV_per_cm": 0.98, "shift_against_O_pm_per_percent_of_strain": -1.08}, "Hf": {"coordination": 6.5, "bond_A": 2.125, "bader_charge_e": 2.72, "mean_born_charge_e": 5.13, "shift_against_O_pm_per_MV_per_cm": 0.9, "shift_against_O_pm_per_percent_of_strain": -0.54}, "O": {"coordination": 3.4, "bond_A": 2.138, "bader_charge_e": -1.37, "mean_born_charge_e": -2.57}}, "mean_stress_in_the_plane_GPa": 0.5, "anions'_mean_polar_shift_A": 0.24, "vacancies'_and_guest_anions'_sites": [{"what": "anion vacancy", "bonded_sites": ["Hf", "Hf", "Y"], "nearest_dopant_A": 2.0, "nearest_vacancy_A": 5.8}, {"what": "anion vacancy", "bonded_sites": ["Hf", "Hf", "Hf"], "nearest_dopant_A": 3.4, "nearest_vacancy_A": 5.8}], "effective_polar_frequency_per_cm": 289, "ions'_part_of_the_permittivity_33": {"linear": 20.4, "between fields of ±1 MV/cm": 20.3}, "with_the_ions_clamped": {"e33_C_per_m2": 0.49, "C33_GPa": 433}, "ions'_part_of_e33_C_per_m2": {"linear": -1.13, "between strains of ±0.5%": -1.14}}}, "tetragonal (P4₂/nmc)": {"orientation": "It has its fourfold axis at about 55° to the film's normal.", "mean_static_permittivity": {"r²SCAN+rVV10": 30.9, "r²SCAN": 32.0, "PBEsol": 32.7, "LDA": 30.4}, "static_permittivity_normal_to_the_film": {"r²SCAN+rVV10": 26.4, "r²SCAN": 26.9, "PBEsol": 28.1, "LDA": 27.2}, "static_permittivity's_principal_values": {"r²SCAN+rVV10": [26.2, 28.9, 37.5], "r²SCAN": [26.4, 28.4, 41.3], "PBEsol": [27.8, 30.2, 40.1], "LDA": [26.9, 29.1, 35.1]}, "mean_optical_permittivity": {"r²SCAN+rVV10": 4.63, "r²SCAN": 4.6, "PBEsol": 5.02, "LDA": 5.05}, "gap_eV": {"r²SCAN+rVV10": 4.86, "r²SCAN": 4.87, "PBEsol": 4.32, "LDA": 4.31, "HSE06": 6.04}, "lattice_constants_A": {"r²SCAN+rVV10": [5.115, 5.119, 5.12], "r²SCAN": [5.129, 5.136, 5.132], "PBEsol": [5.11, 5.115, 5.117], "LDA": [5.065, 5.068, 5.074]}, "share_of_Hf_and_Zr_with_eight_bonds_of_those_that_vacancies_allow": {"r²SCAN+rVV10": 0.57, "r²SCAN": 0.52, "PBEsol": 0.57, "LDA": 0.57}, "what_explains_them_in_r²SCAN+rVV10": {"angles_deg": [89.2, 91.3, 90.8], "volume_per_cation_site_A3": 33.5, "density_g_per_cm3": 9.828, "by_element": {"Y": {"coordination": 7.6, "bond_A": 2.33, "bader_charge_e": 2.26, "mean_born_charge_e": 3.94, "shift_against_O_pm_per_MV_per_cm": 1.19}, "Hf": {"coordination": 6.7, "bond_A": 2.139, "bader_charge_e": 2.73, "mean_born_charge_e": 5.19, "shift_against_O_pm_per_MV_per_cm": 1.02}, "O": {"coordination": 3.5, "bond_A": 2.157, "bader_charge_e": -1.38, "mean_born_charge_e": -2.6}}, "mean_stress_in_the_plane_GPa": 1.3, "anions'_mean_tetragonal_shift_along_a_b_c_A": [0.1, 0.14, 0.1], "vacancies'_and_guest_anions'_sites": [{"what": "anion vacancy", "bonded_sites": ["Hf", "Hf", "Hf", "Hf"], "nearest_dopant_A": 4.1, "nearest_vacancy_A": 6.2}, {"what": "anion vacancy", "bonded_sites": ["Hf", "Hf", "Hf", "Hf"], "nearest_dopant_A": 4.1, "nearest_vacancy_A": 6.2}], "effective_polar_frequency_per_cm": 238, "ions'_part_of_the_permittivity_33": {"linear": 25.9, "between fields of ±1 MV/cm": 25.9}}}, "monoclinic (P2₁/c)": {"not_found": "It relaxed to a structure nearer to the tetragonal phase. It ended 0.37 Å rms from the pure tetragonal phase, with 1 atom over 0.7 Å from its sites, and 45% of the way to the monoclinic phase."}}, "r²SCAN+rVV10_structure_of_the_polar_phase": {"cell_A": [[10.472, 0.018, 0.013], [-0.016, 10.132, 0.013], [-0.016, 0.018, 10.229]], "fractional_positions": {"Y": "0.9858 0.9968 0.0000; 0.7627 0.4822 0.7304; 0.4979 0.4881 0.4997; 0.5137 0.2549 0.2485", "Hf": "0.9835 0.9903 0.5062; 0.0152 0.7566 0.7546; 0.0185 0.7577 0.2491; 0.9800 0.4932 0.9972; 0.9920 0.4946 0.4940; 0.0173 0.2587 0.7514; 0.0203 0.2614 0.2504; 0.7647 0.9896 0.7503; 0.7643 0.9923 0.2601; 0.7406 0.7708 0.0185; 0.7353 0.7566 0.5009; 0.7680 0.4915 0.2486; 0.7347 0.2602 0.9996; 0.7592 0.2535 0.4840; 0.4811 0.9928 0.9990; 0.4765 0.9769 0.4823; 0.4966 0.7656 0.7452; 0.5121 0.7524 0.2428; 0.4827 0.4936 0.0073; 0.5091 0.2622 0.7684; 0.2608 0.9959 0.7498; 0.2609 0.9918 0.2478; 0.2322 0.7574 0.9990; 0.2287 0.7550 0.5032; 0.2690 0.4920 0.7510; 0.2669 0.4903 0.2532; 0.2311 0.2649 0.0063; 0.2386 0.2602 0.5038", "O": "0.8578 0.8512 0.8772; 0.8798 0.8490 0.6284; 0.8656 0.8588 0.3818; 0.8759 0.8546 0.1380; 0.9205 0.5972 0.8232; 0.8240 0.5854 0.5449; 0.9365 0.5907 0.3120; 0.8139 0.5944 0.0664; 0.8709 0.3465 0.8738; 0.8963 0.3535 0.6153; 0.8784 0.3596 0.3679; 0.8843 0.3610 0.1230; 0.9283 0.0907 0.8097; 0.8155 0.0861 0.5784; 0.9215 0.1037 0.3393; 0.8111 0.1043 0.0963; 0.6143 0.8621 0.8739; 0.6221 0.9064 0.6204; 0.6115 0.8737 0.3741; 0.6316 0.9037 0.1276; 0.6065 0.6445 0.6296; 0.6787 0.6521 0.3284; 0.5731 0.6620 0.0693; 0.6119 0.3984 0.8738; 0.6328 0.3261 0.6188; 0.6409 0.3865 0.3719; 0.6361 0.3986 0.1189; 0.6763 0.1489 0.8252; 0.6600 0.1259 0.3673; 0.5654 0.1610 0.0548; 0.3588 0.8614 0.8728; 0.3764 0.8577 0.6202; 0.3624 0.8477 0.3751; 0.3841 0.8566 0.1225; 0.4379 0.5979 0.8330; 0.3274 0.6038 0.5862; 0.4322 0.5894 0.3129; 0.3183 0.5964 0.0755; 0.3666 0.3603 0.8809; 0.3843 0.3523 0.6366; 0.3638 0.3568 0.3807; 0.3744 0.3619 0.1242; 0.4324 0.0863 0.8198; 0.3414 0.1000 0.5741; 0.4245 0.0749 0.3194; 0.3179 0.0922 0.0715; 0.1183 0.8895 0.8689; 0.1325 0.8954 0.6233; 0.1122 0.8955 0.3753; 0.1378 0.8860 0.1275; 0.1802 0.6544 0.8238; 0.0680 0.6586 0.5772; 0.1800 0.6556 0.3299; 0.0637 0.6619 0.0687; 0.1168 0.3953 0.8759; 0.1399 0.3965 0.6252; 0.1214 0.3920 0.3754; 0.1305 0.4035 0.1268; 0.1818 0.1589 0.8286; 0.0769 0.1538 0.5774; 0.1811 0.1567 0.3268; 0.0744 0.1684 0.0829"}}, "notes_on_the_results": {"doubts": ["In every method the tetragonal cell has distorted with the cell's own period, and only 52 to 57% of the Hf and Zr that could have eight bonds keep them. That can halve its permittivity."]}, "run_times": ["one phase's search with PET-MAD, and its r²SCAN+rVV10 relaxations in our DFT code, 3 runs (94 atoms): 1,066 to 1,619 s each on 4 vCPUs (AMD EPYC).", "one phase's search with PET-MAD, and its r²SCAN+rVV10 relaxations in our DFT code, 3 runs (94 atoms): 1,930 to 3,077 s each on 8 vCPUs (AMD EPYC).", "one phase's r²SCAN+rVV10 relaxations in our DFT code as a clamped film, with starts and steps from PET-MAD, 3 runs (94 atoms): 136 to 413 s each on 8 vCPUs (AMD EPYC, Intel Xeon).", "r²SCAN+rVV10 relaxations and responses to fields and strains, for 2 phases, in our DFT code (94 atoms): 2,743 s on 16 vCPUs (AMD EPYC).", "the phases relaxed again in r²SCAN, in our DFT code, with steps from PET-MAD (94 atoms): 258 s on 8 vCPUs (Intel Xeon).", "r²SCAN relaxations and responses to fields and strains, for 2 phases, in our DFT code (94 atoms): 2,925 s on 16 vCPUs (Intel Xeon).", "the phases relaxed again in PBEsol, in our DFT code, with steps from PET-MAD (94 atoms): 169 s on 8 vCPUs (Intel Xeon).", "PBEsol relaxations and responses to fields and strains, for 2 phases, in our DFT code (94 atoms): 2,743 s on 16 vCPUs (Intel Xeon).", "the phases relaxed again in LDA, in our DFT code, with steps from PET-MAD (94 atoms): 142 s on 8 vCPUs (AMD EPYC).", "LDA relaxations and responses to fields and strains, for 2 phases, in our DFT code (94 atoms): 1,090 s on 16 vCPUs (Intel Xeon).", "HSE06 single points in our DFT code, with a search for lower electronic states (94 atoms): 22 s on one H100."]}